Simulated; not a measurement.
{"formula": "Bi2MnS4", "space_group": "Fd-3m", "property": "lattice thermal conductivity", "of": {"temperature_K": 300}, "method": {"name": "the phonons' Boltzmann equation with three-phonon, four-phonon and isotope scattering but none by spins, and wave-like tunnelling between branches, on forces from r²SCAN+rVV10", "program": "The DFT code, phono3py 4.13 and FourPhonon 1.3, with our own scripts for the force constants", "known_error": "In our test of r²SCAN near 300 K on 7 crystals with such strongly damped phonons, it was typically a factor of 1.4 from the measured value, and mostly too low. None of those was a metal or a magnet, or held hydrogen."}, "notes": ["The crystal is taken as perfectly ordered, and any mixing of its elements on one kind of site, as in a solid solution, would usually lower the conductivity, and greatly if their masses differ widely.", "The conductivity is a mean over directions, for the perfect lattice as it is at 0 K, whether or not that survives to this temperature.", "The force constants were fitted to the forces in 44 randomly displaced supercells, with Born charges found by perturbation theory with PBEsol+U, on the crystal as relaxed in that, with a U of 3.9 eV on Mn.", "The forces are those of the antiferromagnetic state that was calculated, at 0 K. Heat that the spins carry is left out, and so is their scattering of phonons. That scattering would lower the lattice's part, above all where the spins are disordered. In our test at 300 K, MnF₂, MnO and MnTe, and NiO and Fe₂O₃ with a U, came out at 0.7 to 1.4 times their measured conductivities, but Cr₂O₃ at 3.4 times.", "The strongest bonds set the cubic forces' share, which says little of a loosely held atom.", "The carriers' medians are weighted by the heat that each mode carries, and that of the free path needn't be the product of the other two. These medians follow whichever modes still carry the heat, so more scattering can raise them.", "Branches are counted from the lowest at each wavevector.", "The phonons' mesh has 729 wavevectors, and a listed mode's share of the heat is that of all its equivalent wavevectors together. The modes nearest Γ also stand for the longer waves that the mesh misses, so their shares, and those of the lowest frequencies, depend on the mesh. The four-phonon rates are sampled at random, so the lifetime and share of a mode that is scattered mostly that way can be far off.", "Tunnelling between branches is in the conductivity, and is left out of the shares of the heat and of the medians.", "The heat capacity and the diffusivity too are the vibrations' alone.", "Wavevectors q are in the reciprocal axes of the conventional cell.", "The vibrations are calculated without spin–orbit coupling, which can shift them with such heavy atoms.", "The remaining notes are on the crystal's structure and ground state.", "Without spin–orbit coupling, the gap in r²SCAN+rVV10 of a compound of Pb, Bi or Po can be far wider than the real one, as it is in PbTe and Bi₂Te₃.", "With spin–orbit coupling a gap in r²SCAN+rVV10 is usually too narrow, so it needn't be nearer the real one than the gap without.", "r²SCAN+rVV10 can choose the wrong magnetic order, or give one to a crystal that really has none."], "caution": "Some of these results are doubtful; see the notes after them.", "structure": {"origin_choice": 2, "cell": {"a": 11.227}, "sites": [["Bi", "16c", 0, 0, 0], ["Mn", "8b", 0.375, 0.375, 0.375], ["S", "32e", 0.2505, 0.2505, 0.2505]], "relaxed_in": "r²SCAN+rVV10", "starting_structure": "a calculated one from the Alexandria database"}, "values": {"conductivity_W_per_m_K": 2.3, "isotopically_pure_conductivity_W_per_m_K": 2.3, "conductivity_in_100_nm_grains_W_per_m_K": 1.6, "frequency_below_which_heat_is_carried_in_100_nm_grains_cm-1": {"50%": 42, "90%": 89}, "percent_of_heat_by_the_lowest_three_branches_in_100_nm_grains": 31, "lattice_thermal_diffusivity_mm2_per_s": 1.5, "isochoric_heat_capacity_MJ_per_m3_K": 1.54, "heat_carriers": {"median_free_path_nm": 33, "median_speed_km_per_s": 1.7, "median_lifetime_ps": 20, "percent_of_heat_capacity_that_carries_half_the_heat": 0.71}, "frequency_below_which_heat_is_carried_cm-1": {"50%": 37, "90%": 80}, "percent_of_heat_by_frequency_cm-1": {"0 to 20": 22, "20 to 40": 37, "40 to 60": 23, "60 to 80": 9, "80 to 100": 4, "100 to 120": 0, "120 to 140": 1, "over 140": 4}, "percent_of_heat_by_branch": {"1": 13, "2": 16, "3": 6, "4": 10, "5": 4, "6": 25, "7 to 42": 26}, "modes_that_carry_the_most_heat": [{"branch": 6, "at": "q = (2/9, 0, 0)", "equivalent_wavevectors": 6, "frequency_cm-1": 25, "speed_km_per_s": 3.7, "lifetime_ps": 67, "percent_of_heat": 7.7}, {"branch": 6, "at": "q = (1/3, 1/9, 1/9)", "equivalent_wavevectors": 24, "frequency_cm-1": 42, "speed_km_per_s": 3.5, "lifetime_ps": 24, "percent_of_heat": 7.3}, {"branch": 6, "at": "q = (2/9, 2/9, 0)", "equivalent_wavevectors": 12, "frequency_cm-1": 37, "speed_km_per_s": 3.6, "lifetime_ps": 35, "percent_of_heat": 6.1}, {"branch": 4, "at": "q = (1/9, 1/9, 1/9)", "equivalent_wavevectors": 8, "frequency_cm-1": 23, "speed_km_per_s": 4.0, "lifetime_ps": 24, "percent_of_heat": 4.3}, {"branch": 2, "at": "q = (1/3, 1/9, 1/9)", "equivalent_wavevectors": 24, "frequency_cm-1": 20, "speed_km_per_s": 1.8, "lifetime_ps": 45, "percent_of_heat": 3.7}, {"branch": 1, "at": "q = (1/9, 1/9, 1/9)", "equivalent_wavevectors": 8, "frequency_cm-1": 10, "speed_km_per_s": 1.7, "lifetime_ps": 110, "percent_of_heat": 3.6}, {"branch": 2, "at": "q = (1/9, 1/9, 1/9)", "equivalent_wavevectors": 8, "frequency_cm-1": 10, "speed_km_per_s": 1.7, "lifetime_ps": 110, "percent_of_heat": 3.6}, {"branch": 2, "at": "q = (2/9, 2/9, 0)", "equivalent_wavevectors": 12, "frequency_cm-1": 18, "speed_km_per_s": 1.9, "lifetime_ps": 48, "percent_of_heat": 2.3}], "heat_capacity_weighted_anharmonic_linewidth_percent_of_frequency": 4.1, "cubic_forces_at_classical_thermal_displacements_percent_of_harmonic": 22, "four_phonon_percent_of_heat_carrying_phonons_scattering": 19, "tunnelling_percent_of_conductivity": 12}, "ground_state": {"method": "r²SCAN+rVV10", "program": "dft", "energy_above_hull_meV_per_atom": 49, "magnetic_order": "antiferromagnetic"}, "notes_on_the_results": {"notes": ["The conductivity would be 28% higher without four-phonon scattering, and unchanged in the relaxation-time approximation.", "Our own correction for the longest sound waves, which phono3py's mesh samples poorly, gives 12% of the conductivity.", "The grains' walls are taken to scatter every phonon. The conductivity in grains includes 0.26 W/(m K) of tunnelling, which was calculated again with the walls' scattering added to the modes' widths.", "Tunnelling isn't calculated again for the mean values without four-phonon scattering and with one isotope of each element, but is held at 0.26 W/(m K).", "By the fitted force constants, the lowest optical mode at Γ is 23 cm⁻¹, with 95% of its kinetic energy on Bi; and the lowest mode of the waves that double the cell, at L, is 22 cm⁻¹, moving the atoms mostly across the wavevector, with 94% of its kinetic energy on Bi. Under 40 cm⁻¹ the fit can be off by tens of cm⁻¹, and can hide a weak instability. A mode can be low because its atoms are heavy, so these shares needn't show which atom is held most loosely.", "At 300 K its phonons are strongly damped. Heat then also shifts their frequencies, which is left out, and can change the value by a third or more.", "A separate calculation of its harmonic spectrum, by frozen waves, found no imaginary mode at its own wavevectors.", "The remaining notes are on the crystal's structure and ground state.", "Another structure of this formula, one built by analogy with a form of MnSb₂S₄, in space group C2/m, lies 49 meV per atom below the crystal."]}, "run_times": {"this_property": ["Drawing of randomly displaced supercells: 1 s on 4 vCPUs (Intel Xeon).", "r²SCAN+rVV10 single point, 48 runs (spin-polarised): from 8 s (42 atoms, 4 k-points) to 55 s (70 atoms, 12 k-points) on 16 vCPUs, summing to 17 min.", "PBEsol+U single point, 2 runs (14 atoms, spin-polarised): 8 s (3×3×3 k-mesh) and 13 s (5×5×5 k-mesh) on 4 vCPUs (Intel Xeon).", "PBEsol+U relaxation (14 atoms, 3×3×3 k-mesh, spin-polarised, 5 steps): 13 s on 4 vCPUs (Intel Xeon).", "PBEsol+U single point with band energies, 2 runs (14 atoms, 5×5×5 k-mesh, spin-polarised): 16 s (bands at 8 k-points) and 23 s (bands at 21 k-points) on 4 vCPUs (Intel Xeon).", "PBEsol+U DFPT permittivity and Born charges with their ground state (14 atoms, 4×4×4 k-mesh, further k-points of its own for the field's response, spin-polarised): 31 s on 16 vCPUs (Intel Xeon).", "phono3py and FourPhonon, phonon Boltzmann transport with three-phonon scattering and randomly sampled four-phonon processes, after a fit of force constants to given forces (14 atoms, 729 three-phonon q-points): 1.7 min on 16 vCPUs (AMD EPYC).", "Together these used 5.3 vCPU-hours."]}}